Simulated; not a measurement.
{"material": "amorphous Ge₂₂Te₅₆S₁₁Se₁₁", "family": "selector and phase-change alloys", "design": {"base": "Te", "second": "Ge", "second_percent": 22, "third": "Se", "third_percent": 11, "fourth": "S", "fourth_percent": 11}, "nominal_atomic_percent": {"Ge": 22.0, "S": 11.0, "Se": 11.0, "Te": 56.0}, "method": "One cell of this glass, which learned potentials quenched from the melt and DFT then relaxed. One cell's values scatter about the glass's. The melts were cooled under a load, which was chosen to bring six trial glasses near their measured densities. So fast a quench leaves more disorder than a real glass has, and the composition may really crystallise or unmix. VASP then calculated the cells in r²SCAN+rVV10 at one k-point, without spin. A cell counts as relaxed if no force is over 0.15 eV/Å. A learned potential proposes how the ions follow a strain or a field, and directions in which it slides are pinned. That can leave one cell's modulus a fifth too high. The moduli are Voigt's averages, an upper bound. Neighbours are counted within 0.4 Å of the sum of their covalent radii but not across four-membered rings, and their means are over the atoms. The mean bond length averages each kind of bond's median. The formation energy is from the elements' crystals and molecules, whose runs had their own cutoff and k-meshes, with no correction. The electrons' responses are plain r²SCAN's. The spectrum is of independent electrons on a finer mesh, with the empty bands raised by HSE06's shift. Tauc's line is fitted where α is 100,000 to 400,000 per cm. The index is at 1550 nm, from that spectrum alone. The index leaves out the defects' absorption, below the Tauc gap or under 0.25 eV in r²SCAN. A nearly gapless cell's index can be a fifth from the others'.", "check_against_measurements": {"summary": "Against measurements on chalcogenide films and glasses, this method's mean error, and its root-mean-square error in a change, were: density 3% low and 4% (32 cases, and 1 with no value); Young's modulus 14% low and 20% (32 cases); index 7% high and 11% (18 cases); dielectric constant κ 4% high and 24% (8 cases, and 2 with no value); Tauc gap 22% low and 29% (27 cases). Over amorphous materials of all sorts, they were 1% high and 2% for 50 bond lengths, and 1% high and 13% for 53 coordination numbers. Between like materials the Tauc gap did no better than predicting no change. There were too few cases to judge dielectric constant κ. No formation energy or thermal conductivity was compared.", "properties": {"density": {"bar": "met", "least_change_taken_as_resolved": "10%"}, "Young's modulus": {"bar": "missed, with an error in a change of 20%, against a bar of 13% and 44% for predicting no change", "least_change_taken_as_resolved": "22%"}, "refractive index": {"bar": "missed, with an error in a change of 11%, against a bar of 3.5% and 22% for predicting no change", "least_change_taken_as_resolved": "13%"}, "mean bond length": {"bar": "missed, with an error in a change of 2.7% among films, against a bar of 2% and 22% for predicting no change", "least_change_taken_as_resolved": "4%"}, "mean coordination number": {"bar": "missed, with an error in a change of 13% (15% among films), against a bar of 10% and 69% for predicting no change", "least_change_taken_as_resolved": "17%"}}, "failed": {"Tauc gap, between like materials": "an error in a change of 29%, against a bar of 9% and 24% for predicting no change"}}, "atoms_in_the_cell": {"Ge": 22, "S": 11, "Se": 11, "Te": 56}, "density_g_per_cm3": 4.937, "youngs_modulus_gpa": 20.078, "mean_coordination": 2.48, "mean_bond_length_angstrom": 2.564, "formation_energy_ev_per_atom": -0.024, "bulk_modulus_gpa": 14.719, "shear_modulus_gpa": 7.888, "failures": [], "structure_from_the_learned_potential": {"cubic_cell_side_angstrom": 14.895, "positions_angstrom": {"Ge": [[14.784, 5.723, 13.901], [3.522, 13.173, 11.74], [4.037, 3.554, 2.718], [11.839, 1.823, 7.186], [6.458, 4.791, 9.814], [8.754, 3.525, 12.305], [4.048, 12.032, 5.277], [6.499, 7.517, 6.133], [6.3, 13.995, 5.077], [4.678, 6.585, 2.656], [13.901, 2.28, 4.385], [0.237, 2.872, 7.617], [11.171, 12.92, 8.457], [5.889, 14.494, 14.472], [8.805, 0.386, 7.207], [1.45, 11.791, 3.062], [1.683, 0.749, 2.952], [11.144, 6.349, 13.962], [12.704, 4.886, 1.883], [1.423, 0.938, 10.384], [6.96, 1.753, 2.759], [3.788, 9.963, 8.637]], "S": [[2.614, 2.388, 1.525], [14.344, 1.34, 2.458], [13.001, 3.655, 7.736], [1.706, 13.608, 10.507], [6.616, 0.412, 6.854], [12.93, 0.653, 5.641], [4.131, 14.18, 4.604], [3.296, 10.65, 3.715], [7.202, 5.348, 6.204], [5.277, 2.328, 4.125], [5.277, 4.84, 1.357]], "Se": [[6.537, 3.092, 11.493], [11.458, 6.851, 1.386], [7.851, 14.508, 3.378], [1.097, 2.828, 5.397], [12.729, 4.737, 13.113], [6.377, 11.695, 5.588], [10.009, 13.37, 6.403], [6.322, 1.775, 0.489], [0.092, 0.642, 8.415], [3.274, 5.349, 4.149], [9.726, 2.414, 6.343]], "Te": [[9.672, 11.595, 10.11], [14.612, 9.908, 2.478], [13.398, 11.415, 11.489], [11.111, 10.659, 1.814], [8.595, 6.255, 9.729], [4.816, 6.752, 10.384], [1.881, 9.574, 10.479], [11.071, 12.697, 12.299], [5.731, 6.942, 12.969], [12.486, 4.489, 4.423], [1.783, 4.186, 12.911], [11.683, 0.482, 9.529], [12.367, 13.052, 2.315], [1.72, 4.502, 8.947], [0.147, 1.925, 12.447], [0.789, 8.917, 6.665], [12.907, 14.056, 14.647], [13.52, 11.852, 8.195], [1.987, 13.441, 1.117], [8.943, 0.697, 9.768], [11.699, 8.058, 4.708], [0.305, 5.41, 1.579], [3.966, 7.945, 6.908], [14.485, 6.558, 7.497], [5.69, 13.015, 10.212], [6.664, 8.019, 3.557], [0.511, 13.322, 4.972], [9.577, 9.942, 4.629], [11.6, 8.61, 12.711], [2.664, 11.994, 7.45], [8.064, 9.126, 0.256], [10.689, 6.541, 6.744], [8.787, 3.531, 3.048], [13.397, 7.44, 9.876], [3.516, 8.431, 1.195], [8.208, 11.69, 1.201], [8.756, 9.16, 12.488], [10.378, 4.318, 10.42], [0.09, 12.394, 13.855], [3.647, 0.307, 13.333], [11.831, 2.856, 0.422], [3.467, 2.403, 9.759], [8.728, 5.367, 14.141], [9.641, 1.302, 13.379], [8.284, 9.254, 7.073], [3.052, 10.77, 12.716], [14.663, 8.226, 13.381], [5.412, 12.313, 0.844], [7.71, 14.338, 12.551], [5.649, 4.012, 7.44], [13.331, 11.535, 5.401], [0.718, 7.859, 3.999], [10.643, 1.558, 2.551], [5.972, 10.297, 10.013], [3.02, 7.23, 13.69], [11.06, 8.487, 8.666]]}}, "structure_relaxed_by_dft": {"cubic_cell_side_angstrom": 14.965, "positions_angstrom": {"Ge": [[14.815, 5.67, 13.988], [3.488, 13.268, 11.77], [3.976, 3.533, 2.761], [11.863, 1.849, 7.148], [6.468, 4.836, 9.817], [8.766, 3.465, 12.251], [4.091, 12.139, 5.185], [6.567, 7.54, 6.134], [6.298, 14.16, 5.071], [4.541, 6.595, 2.697], [13.958, 2.236, 4.387], [0.216, 2.825, 7.63], [11.204, 13.038, 8.408], [5.905, 14.626, 14.563], [8.812, 0.427, 7.227], [1.469, 11.838, 3.031], [1.636, 0.665, 2.98], [11.145, 6.319, 14.017], [12.709, 4.842, 1.876], [1.377, 0.929, 10.44], [6.97, 1.855, 2.753], [4.02, 9.979, 8.581]], "S": [[2.643, 2.284, 1.55], [14.374, 1.291, 2.447], [13.063, 3.667, 7.674], [1.544, 13.665, 10.705], [6.615, 0.446, 6.903], [12.942, 0.625, 5.641], [4.105, 14.335, 4.648], [3.425, 10.818, 3.533], [7.284, 5.374, 6.212], [5.291, 2.36, 4.156], [5.198, 4.857, 1.407]], "Se": [[6.534, 3.067, 11.428], [11.417, 6.792, 1.389], [7.92, 14.722, 3.433], [1.105, 2.69, 5.424], [12.761, 4.718, 13.144], [6.42, 11.842, 5.534], [10.0, 13.485, 6.373], [6.356, 1.858, 0.462], [0.015, 0.614, 8.472], [3.162, 5.316, 4.18], [9.741, 2.461, 6.352]], "Te": [[9.793, 11.764, 10.188], [14.718, 9.862, 2.658], [13.349, 11.209, 11.847], [11.32, 10.815, 1.741], [8.603, 6.297, 9.861], [5.004, 6.91, 10.544], [2.077, 9.705, 10.418], [11.289, 12.938, 12.363], [5.751, 6.596, 13.215], [12.579, 4.472, 4.432], [1.811, 4.264, 12.963], [11.731, 0.522, 9.5], [12.433, 13.267, 2.327], [1.707, 4.476, 8.94], [0.184, 1.977, 12.506], [0.754, 8.95, 6.993], [13.126, 14.158, 14.726], [13.492, 11.89, 8.14], [2.005, 13.521, 1.106], [8.981, 0.658, 9.799], [11.773, 8.024, 4.757], [0.235, 5.358, 1.571], [4.181, 7.644, 7.269], [14.549, 6.506, 7.674], [5.411, 13.308, 9.943], [6.419, 8.169, 3.59], [0.534, 13.323, 5.011], [9.652, 9.936, 4.618], [11.809, 8.637, 12.791], [2.636, 11.829, 7.302], [8.25, 9.377, 0.202], [10.765, 6.578, 6.829], [8.778, 3.664, 3.013], [13.408, 7.412, 10.041], [3.45, 8.423, 1.168], [8.353, 11.896, 1.308], [8.975, 9.543, 12.548], [10.41, 4.309, 10.383], [0.084, 12.287, 14.083], [3.65, 0.327, 13.407], [11.818, 2.804, 0.422], [3.45, 2.227, 9.66], [8.76, 5.248, 14.166], [9.589, 1.23, 13.437], [8.322, 9.325, 6.992], [3.292, 10.784, 12.671], [14.685, 8.224, 13.598], [5.554, 12.509, 0.995], [7.7, 14.342, 12.662], [5.684, 4.09, 7.421], [13.417, 11.495, 5.41], [1.011, 8.077, 4.341], [10.578, 1.605, 2.583], [6.149, 10.679, 9.935], [3.048, 7.261, 13.683], [11.17, 8.511, 8.749]]}}, "run_times": ["melt and quench on a learned NEP in LAMMPS, and an anneal on PET-MAD-S 1.6, 6 runs (100 atoms): 835 to 1,040 s each on 4 vCPUs (AMD EPYC).", "r²SCAN+rVV10 relaxation in VASP, 6 runs (100 atoms): 784 to 1,508 s each on 16 vCPUs (AMD EPYC, Intel Xeon).", "r²SCAN response to a field in VASP, with no result, 3 runs: 185 to 9,989 s each on 16 vCPUs (AMD EPYC).", "r²SCAN+rVV10 elastic constants in VASP, 6 runs (100 atoms): 892 to 2,512 s each on 16 vCPUs (AMD EPYC, Intel Xeon).", "HSE06 levels in VASP, 4 runs (100 atoms): 152 to 476 s each on 16 vCPUs (AMD EPYC, Intel Xeon).", "r²SCAN optical spectrum in VASP, 4 runs (100 atoms): 613 to 1,160 s each on 16 vCPUs (AMD EPYC, Intel Xeon).", "r²SCAN response to a field in VASP (100 atoms): 3,542 s on 16 vCPUs (Intel Xeon)."]}